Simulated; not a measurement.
{"formula": "PbS", "space_group": "Fm-3m", "property": "thermal expansion", "method": {"name": "the quasi-harmonic approximation to first order (Grüneisen's relation), by finite displacements in r²SCAN+rVV10", "program": "The DFT code for the forces and stresses, with our own scripts for the phonons and their sums", "known_error": "In our test of r²SCAN on 31 insulators without moments, mostly simple and all bonded in three dimensions, the mean coefficient near 300 K was typically 9% from the measured one, and nine in ten were within 20%."}, "notes": ["The phonons are frozen waves at 12 special wavevectors, in supercells of up to 12 atoms, with the crystal pulled and pushed by up to 0.8%.", "The modes and the stiffness are kept as at 0 K, so above 300 K a real crystal's coefficient usually rises further than these do.", "In our test, a finer set of wavevectors typically moved the Grüneisen parameter of a group of modes by under 0.1, but by up to 0.4, and its mean frequency by up to 6%.", "Left out are defects, melting and other changes of phase, and any anharmonicity beyond the modes' shift with strain.", "A mean coefficient is over the directions, and at one temperature unless a range is named. The bulk moduli are Reuss's bound. Those at 0 and 300 K are the static lattice's at those temperatures' volumes, so they have only the softening that comes from swelling. The modes are grouped by frequency, and their Grüneisen parameters are weighted by heat capacity. Those, the thermal pressures and any compliances are at the volume of 0 K with zero-point motion, and the mean coefficient is the thermal pressure over three times the modulus there.", "The vibrations are calculated without spin–orbit coupling, which can shift them with such heavy atoms.", "The remaining notes are on the crystal's structure and ground state.", "The ground state's two gaps alone don't show whether spin–orbit coupling has inverted the bands.", "Without spin–orbit coupling, the gap in r²SCAN+rVV10 of a compound of Pb, Bi or Po can be far wider than the real one, as it is in PbTe and Bi₂Te₃.", "With spin–orbit coupling a gap in r²SCAN+rVV10 is usually too narrow, unless the bands are inverted, so it needn't be nearer the real one than the gap without."], "values": {"mean_linear_expansion_at_300_K_1e-6_per_K": 22, "mean_linear_expansion_by_temperature_1e-6_per_K": {"100 K": 18.5, "200 K": 21, "300 K": 22, "400 K": 22, "500 K": 22, "700 K": 22, "1000 K": null, "1300 K": null}, "mean_linear_expansion_from_300_to_1000_K_1e-6_per_K": null, "fully_quasi_harmonic_expansion_at_300_K_1e-6_per_K": null, "mean_gruneisen_parameter_at_300_K": 2.56, "mean_frequency_by_half_of_the_modes_cm-1": {"lower": 57, "upper": 167}, "gruneisen_parameter_by_half_of_the_modes": {"lower": 2.8, "upper": 2.4}, "part_of_mean_expansion_by_half_of_the_modes_1e-6_per_K": {"lower": 12.0, "upper": 9.8}, "thermal_pressure_at_300_K_MPa_per_K": 3.9, "zero_point_swelling_percent_of_volume": 0.47, "volume_at_300_K_Å3_per_atom": 26.76, "density_at_300_K_g_per_cm3": 7.42, "static_bulk_modulus_GPa": 61, "bulk_modulus_at_0_K_GPa": 60, "bulk_modulus_at_300_K_GPa": 56, "heat_capacity_at_constant_pressure_at_300_K_J_per_K_mol_atoms": 25.4, "specific_heat_at_300_K_J_per_g_K": 0.212}, "measured": ["The measured bulk modulus is 58.6 GPa (quoted by Schmitt, Treatise on Geophysics, 2015).", "Another published value of the bulk modulus is 51 GPa, by x-ray diffraction under pressure, on a powder (Knorr et al., arXiv:cond-mat/0210013, 2002).", "The measured heat capacity is 24.75 J/(K·mol of atoms), at 298 K (quoted by the CRC Handbook of Chemistry and Physics, 2000).", "Measured: Grüneisen parameter 2 (NaCl type).", "Measured: Grüneisen parameter 1.9 (polycrystal, 340 K, approximate value).", "Measured: Grüneisen parameter 2.5 (powder, 300 K, thermodynamic).", "Measured: bulk modulus 62 GPa (cubic, 293 K, polycrystal average from single-crystal data).", "Measured: bulk modulus 58.6 GPa (galena, 298 K, adiabatic, from single-crystal constants).", "Measured: bulk modulus 52.88 GPa (galena, 298 K).", "Measured: density 7.59 g/cm³ (cubic, 293 K).", "Measured: density 7.5 g/cm³ (cubic).", "Measured: density 7.59 g/cm³ (298 K).", "Measured: heat capacity 49.5 J/(mol K) (298 K).", "Measured: heat capacity 49.6 J/(mol K), or 24.8 J/(K·mol of atoms) (galena, 273 K).", "Measured: heat capacity 49.5 J/(mol K) (298.15 K, evaluated compilation).", "Measured: linear thermal expansion coefficient 20.27 10⁻⁶/K (rock salt).", "Measured: linear thermal expansion coefficient 20 10⁻⁶/K (rock-salt, 300 K).", "Measured: linear thermal expansion coefficient 20.4 10⁻⁶/K (cubic, single crystal, temperature range uncertain).", "Measured: volume 26.06 Å³/atom (250 K, diffraction).", "Measured: volume 25.98 Å³/atom (200 K, diffraction)."], "structure": {"cell": {"a": 5.941}, "sites": [["Pb", "4a", 0, 0, 0], ["S", "4b", 0.5, 0.5, 0.5]], "relaxed_in": "r²SCAN+rVV10", "starting_structure": "a measured one from the Crystallography Open Database"}, "ground_state": {"method": "r²SCAN+rVV10", "program": "dft", "energy_above_hull_meV_per_atom": 0, "magnetic_order": "none"}, "notes_on_the_results": {"notes": ["The wavevectors were chosen by the learned potentials PET-OMAD and PET-MAD, which give 24.1 and 28.5 × 10⁻⁶/K for the mean coefficient, on structures that the potentials relaxed and DFT didn't. To judge by them, this set may miss the mean coefficient by 1.4 × 10⁻⁶/K. In our tests such a set typically missed a denser one's mean coefficient by 1%, and one time in ten by 4%.", "By 1000 K its mean length has changed by over 1.7%, beyond which this first-order theory isn't trusted. At face value, and if the crystal stays solid, its mean coefficients in 10⁻⁶/K are 22.3 at 1000 K, 22.3 at 1300 K and an average of 22.2 from 300 to 1000 K, none of which is counted as a result.", "The full quasi-harmonic approximation, which lets the crystal soften as it swells, gives 26.6 × 10⁻⁶/K, which differs by over 15%, and so isn't counted as a result. In our test on alkali halides it was 30 to 60% above measurement in PBEsol, and 10 to 25% in r²SCAN, while the first-order value was within 10% in both.", "No mode at these wavevectors has a negative Grüneisen parameter.", "In DFT the crystal passes our test of stability at the wavevectors that give these numbers, near the volume that zero-point motion gives it. It is stable throughout the zone in the learned potentials PET-OMAD, PET-MAD and PET-OMat, on structures that the potentials relaxed and DFT didn't.", "A separate calculation of its harmonic spectrum, by frozen waves, found no imaginary mode at its own wavevectors."]}, "run_times": {"this_property": ["The learned potential PET-OMAD, relaxation, and quasi-harmonic phonons in supercells (2-atom unit cell): 24 s on 4 vCPUs (AMD EPYC).", "The learned potential PET-MAD, relaxation, and quasi-harmonic phonons in supercells (2-atom unit cell): 27 s on 4 vCPUs (AMD EPYC).", "The learned potential PET-OMat, relaxation, and quasi-harmonic phonons in supercells (2-atom unit cell): 24 s on 4 vCPUs (AMD EPYC).", "r²SCAN+rVV10 single point, 12 runs: from 3 s (2 atoms, 1,024 k-points) to 2.2 min (4 atoms, 500 k-points) on 4 vCPUs (Intel Xeon), summing to 8.2 min.", "r²SCAN+rVV10 single point, 32 runs (12 atoms): from 38 s (180 k-points) to 2.3 min (180 k-points, 525 eV cutoff) on 16 vCPUs (Intel Xeon), summing to 36 min.", "Together these used 10 vCPU-hours."]}}